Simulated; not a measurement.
{"formula": "C7H3NO4Pb", "space_group": "P2_1/c", "property": "orbital make-up of the electronic states", "method": {"name": "r²SCAN+rVV10, with Löwdin's projections of the states", "program": "our DFT code", "known_error": "In our tests on 61 crystals, our DFT code and VASP agreed within 0.05 eV on a centre and 1 point on a share nine times in ten, but another choice of orbitals often changes a share by 10 to 60% of itself, and typically moves a centre by 0.1 eV, or by 0.3 for an early metal's d and 0.7 for a metal's p."}, "notes": ["Our DFT code projects the states on free atoms' orbitals, made orthogonal by Löwdin's method, and our own script averages over energy, so counts and shares are approximate.", "A shell's centre is the mean energy of the middle 80% of its filled states, over all its element's atoms, and its marks are the means around their 10% and 90% points. Its count includes its share of the bonds, so a formally empty shell has one too.", "Energies are from the valence-band top, and states are counted down to −12 eV, or −17 for Pb 6s. A shell may have gaps between its marks, so its centre is a mean and needn't be a level. Weight in a distant band can pull a mark far out, and the centre too.", "The shares of the highest filled and the lowest empty state are means over any states that are degenerate with them. Those within 0.3 eV can differ, since a flatter band nearby can outweigh that state.", "The rest of the states lies in shells that aren't named, such as most elements' outer s, or in no orbital, as between the atoms.", "These states are calculated without spin–orbit coupling, which would split Pb 6p.", "The remaining notes are on the crystal's structure and ground state.", "The gap in r²SCAN+rVV10 is typically 20 to 30% too narrow, by our tests."], "caution": "Some of these results are doubtful; see the notes after them.", "structure": {"cell": {"a": 9.622, "b": 5.543, "c": 14.976, "beta": 115.32}, "sites": [["Pb", "4e", 0.0026, 0.2465, 0.1159], ["C", "4e", 0.1961, 0.2452, 0.4638], ["C", "4e", 0.2135, 0.5934, 0.7604], ["C", "4e", 0.2863, 0.1281, 0.9164], ["C", "4e", 0.2979, 0.6942, 0.3223], ["C", "4e", 0.42, 0.2256, 0.9176], ["C", "4e", 0.436, 0.6134, 0.3243], ["C", "4e", 0.4987, 0.0996, 0.8739], ["O", "4e", 0.0771, 0.1454, 0.9603], ["O", "4e", 0.0907, 0.5259, 0.7657], ["O", "4e", 0.2394, 0.0422, 0.5007], ["O", "4e", 0.2635, 0.4987, 0.7045], ["N", "4e", 0.2287, 0.5793, 0.3707], ["H", "4e", 0.3938, 0.667, 0.6231], ["H", "4e", 0.4616, 0.1027, 0.4524], ["H", "4e", 0.492, 0.7142, 0.2871]], "relaxed_in": "r²SCAN+rVV10", "starting_structure": "a measured one from the Crystallography Open Database"}, "values": {"filled_shells": {"Pb 6s": {"electrons_per_atom": 1.9, "centre_eV": -5.1, "lower_mark_eV": -8.2, "upper_mark_eV": -0.4}, "Pb 6p": {"electrons_per_atom": 1.0, "centre_eV": -2.96, "lower_mark_eV": -7.2, "upper_mark_eV": -0.7}, "C 2p": {"electrons_per_atom": 2.5, "centre_eV": -5.37, "lower_mark_eV": -10.5, "upper_mark_eV": -1.4}, "O 2p": {"electrons_per_atom": 4.7, "centre_eV": -3.08, "lower_mark_eV": -7.0, "upper_mark_eV": -0.7}, "N 2p": {"electrons_per_atom": 3.5, "centre_eV": -4.44, "lower_mark_eV": -9.4, "upper_mark_eV": -1.4}, "H 1s": {"electrons_per_atom": 0.7, "centre_eV": -5.97, "lower_mark_eV": -10.5, "upper_mark_eV": -3.4}}, "shares_within_0.3_eV_of_the_valence_band_top_percent": {"O 2p": 62, "Pb 6s": 17, "C 2p": 8, "Pb 6p": 5, "N 2p": 3, "the rest": 4}, "shares_within_0.3_eV_of_the_conduction_band_bottom_percent": {"C 2p": 60, "N 2p": 21, "O 2p": 14, "Pb 6p": 2, "the rest": 4}, "shares_of_the_highest_filled_state_percent": {"O 2p": 60, "Pb 6s": 16, "C 2p": 10, "Pb 6p": 4, "N 2p": 4, "the rest": 5}, "shares_of_the_lowest_empty_state_percent": {"C 2p": 56, "N 2p": 23, "O 2p": 14, "Pb 6p": 3, "the rest": 4}}, "ground_state": {"method": "r²SCAN+rVV10", "program": "our DFT code", "energy_above_hull_meV_per_atom": 183, "magnetic_order": "none"}, "notes_on_the_results": {"notes": ["What a shell has below the lowest energy that is counted, as in the 2s bands of N, O and F, is left out, so its count can be short. That limit may run through a band here, so the marks and centres of C 2p and H 1s may depend on it."]}, "run_times": {"this_property": ["Our DFT code, r²SCAN+rVV10 single point with density of states (64 atoms, 45 k-points, 240-point k-mesh for the density of states): 2.5 min on 16 vCPUs (AMD EPYC)."]}}